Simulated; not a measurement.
{"material": "amorphous SiO₂/largely crystalline HfO₂ with an oxide layer of 50% Dy and 50% Hg", "family": "dipole layers between amorphous silica and largely crystalline hafnia", "design": {"dopant": "Hg", "codopant": "Dy", "share": 50}, "added_cations_1e14_per_cm2": {"Dy": 3.63, "Hg": 3.63}, "method": "Learned potentials made this structure. NEP89 quenched the two films, and PET-MAD relaxed them, and then, with every mass set to 25 u, melted the middle of the stack at 5000 K, held it at 3200 K for 4.5 ps, cooled it to 1400 K in 9 ps and then to 100 K, and relaxed it. r²SCAN in our DFT code at 500 eV (PAW, Γ point, dipole correction) then relaxed it for up to 12 steps, towards 0.12 eV/Å. Atoms tagged 0 stayed where the potentials put them, and those tagged 2 moved as one body. The undoped stacks' and crystalline oxides' values were calculated beforehand in our DFT code, with the same PAW files. A threshold shift is the vacuum step of a blank, which is the same stack with a layer of HfO₂, less this stack's. The learned potential is poor for open 4f shells, so it melted Y in place of Dy, and only the DFT relaxation tells the two apart. There Dy is trivalent, with its 4f electrons held in the core, so their levels are left out of the gap.", "check_against_measurements": "This method missed its check: for six elements, differences between mean shifts were 0.32 V off, where 0.25 was allowed and predicting no change gives 0.44. That supports a large change's direction, and not its size. The other quantities are unchecked. Measured with Dy alone, in other stacks: about −0.25 V from a 1 nm cap, of which an unknown share reached the interface (Van Elshocht et al., Journal of Vacuum Science and Technology B 27, 209, 2009). No measured shift was compared for Hg.", "limits": "There is no silicon channel, gate metal or fixed charge, and the layer was put at the interface by hand. The potentials have no explicit long-range electrostatics. PET-MAD's energies favour large dipoles more than r²SCAN's do, so it probably exaggerates differences between layers. The slab's free faces can set its gap. The melt's height is fixed by an assumed volume for each oxide, which the added thickness mostly repeats.", "note": "This is one small glass. Its step scatters from glass to glass by 0.6 to 1.2 V, depending on the layer, so only the mean of many is a prediction. A state's shares are as our DFT code divides it among the atoms, and another division would give other shares.", "caution": "Some of these results are doubtful; see the notes after them.", "zero_of_the_shifts": "The blank only adds HfO₂ to HfO₂, which should shift nothing, yet its vacuum step lies 0.26 ± 0.05 V from that of the stack with no layer, for an unknown cause. So the zero of these shifts is unsure by about that much, and those from the blank were mostly more negative than the measured ones.", "r2SCAN": {"vacuum_step_hafnia_less_silica_eV": -0.456, "slab_gap_eV": 2.597, "highest_filled_state_shares": {"O": 0.95, "Si": 0.0, "Hf": 0.05, "Hg": 0.0, "Dy": 0.0}, "lowest_empty_state_shares": {"O": 0.53, "Si": 0.03, "Hf": 0.02, "Hg": 0.39, "Dy": 0.02}, "threshold_shift_V": -0.939, "largest_force_left_eV_per_angstrom": 0.176, "dopants": {"Dy": {"effective_coordination_number": 4.94, "oxygen_bond_angstrom": 2.237, "share_of_its_oxygens_on_Si": 0.57, "share_of_its_oxygens_on_Hf": 0.52}, "Hg": {"effective_coordination_number": 2.13, "oxygen_bond_angstrom": 2.038, "share_of_its_oxygens_on_Si": 0.89, "share_of_its_oxygens_on_Hf": 0.11}}, "Si_O_Si_bridges": 39, "oxygens_on_one_Si": 18, "O_O_bonds": 0}, "structure_from_the_learned_potentials": {"cell_angstrom": [10.5, 10.5, 29.0], "elements": "O O Si O Si O O O O O Si Si O O O O O O O Si O O Si O O O O O Si O O O O Si O Si O Si O O Si O O O Si O O O Si O Si Si Si Si Si O O O O O O O O O Si Si Si Si O Si O Si O O O Hf O O O O O O O Hf Hf O O O O O Hf Hf O O O O O O Hf Hf O O Hf O Hf O O Hf Hf O Hf Hf O O Hf O Hf O O Hf O O O O O O Hf O Hf O O Hf O O O Hf O Hf Hf O O Hf Hf O O Hg O O O O Hg O O Dy O Hg Dy O O Dy Hg Dy", "tags": "111011001000011111000100110010101011101010011011010000000011000001111111212212121112222111212211112111111221122112221222212122221122111211222112111111111111111111", "positions_angstrom": [[4.399, 3.85, 10.63], [10.348, 4.634, 9.578], [1.239, 0.763, 9.188], [2.556, 7.418, 8.639], [1.297, 1.47, 15.082], [1.294, 2.86, 14.211], [2.048, 0.667, 7.812], [3.734, 3.728, 5.878], [1.265, 9.638, 9.744], [0.396, 8.59, 7.594], [4.088, 7.032, 8.288], [5.14, 9.681, 6.759], [4.251, 5.845, 7.201], [2.202, 5.949, 14.098], [0.803, 0.199, 14.148], [8.664, 5.292, 14.868], [0.233, 7.257, 9.884], [0.523, 5.827, 12.014], [7.866, 5.01, 7.489], [4.957, 4.532, 6.563], [5.914, 10.472, 7.961], [8.285, 0.006, 9.03], [1.022, 4.642, 8.452], [4.654, 8.32, 7.498], [7.069, 0.682, 11.904], [6.794, 9.053, 10.331], [7.579, 8.41, 7.79], [7.849, 2.363, 8.228], [8.833, 1.489, 9.181], [9.134, 9.117, 5.717], [1.917, 8.133, 12.612], [1.551, 3.405, 7.54], [7.031, 4.357, 9.826], [1.189, 8.236, 8.942], [9.291, 9.738, 11.725], [10.16, 5.901, 10.614], [7.547, 6.951, 16.301], [7.139, 3.821, 8.308], [3.125, 5.956, 11.678], [9.204, 5.132, 5.346], [1.896, 6.46, 12.582], [6.347, 9.361, 5.684], [3.873, 10.435, 6.086], [2.342, 4.964, 9.363], [8.888, 5.993, 16.363], [7.524, 7.031, 5.603], [6.345, 5.737, 12.271], [1.669, 1.341, 10.617], [2.306, 0.413, 6.228], [5.09, 0.234, 15.201], [7.704, 5.474, 5.941], [7.001, 9.549, 8.784], [0.225, 5.644, 5.734], [2.143, 3.384, 5.998], [7.676, 8.526, 6.164], [5.615, 3.677, 7.779], [6.231, 4.824, 5.534], [2.024, 1.841, 5.495], [4.633, 6.357, 9.651], [8.957, 2.016, 10.706], [0.423, 7.21, 5.278], [0.58, 5.734, 7.327], [1.295, 9.807, 5.562], [1.266, 4.502, 5.169], [0.193, 8.676, 6.002], [3.635, 5.217, 10.321], [7.294, 4.845, 11.341], [8.08, 1.967, 12.089], [8.662, 5.798, 11.189], [7.64, 9.616, 11.684], [2.826, 1.288, 15.616], [4.091, 1.284, 14.534], [9.105, 6.926, 21.996], [10.415, 6.475, 16.458], [7.355, 9.678, 23.77], [5.608, 8.389, 23.39], [3.921, 0.296, 20.073], [2.11, 4.406, 21.806], [7.248, 8.304, 19.891], [3.859, 1.996, 23.829], [5.775, 2.696, 18.116], [3.824, 3.08, 19.808], [5.227, 7.863, 14.959], [9.112, 3.147, 23.394], [0.357, 0.562, 22.296], [5.613, 4.397, 21.81], [0.361, 1.996, 23.823], [2.238, 5.536, 18.192], [0.333, 0.306, 20.163], [5.526, 5.547, 18.25], [9.106, 8.39, 23.389], [9.144, 9.305, 19.696], [3.853, 9.68, 23.764], [7.357, 7.238, 23.817], [7.376, 3.012, 20.055], [1.964, 0.235, 18.164], [3.851, 5.556, 20.208], [7.271, 8.679, 12.93], [7.357, 5.806, 22.29], [7.396, 1.565, 18.615], [5.816, 0.095, 17.964], [1.912, 2.814, 18.049], [3.857, 6.765, 18.611], [0.29, 3.017, 19.952], [2.153, 9.462, 19.663], [3.854, 7.24, 23.816], [3.857, 4.435, 23.762], [2.058, 4.103, 19.632], [0.319, 1.535, 18.46], [0.353, 9.681, 23.761], [3.856, 5.809, 22.29], [5.589, 4.081, 19.668], [7.279, 0.311, 20.19], [7.361, 1.994, 23.831], [3.858, 0.562, 22.302], [0.359, 4.436, 23.758], [7.239, 6.807, 18.487], [5.611, 9.648, 21.812], [2.108, 6.928, 21.992], [5.612, 3.144, 23.397], [2.11, 1.676, 22.008], [8.59, 5.209, 17.796], [5.607, 6.922, 22.0], [0.476, 8.317, 19.878], [2.105, 9.652, 21.806], [9.11, 4.401, 21.807], [2.11, 3.148, 23.392], [5.61, 1.673, 22.015], [5.946, 9.312, 16.296], [7.414, 5.554, 20.115], [9.108, 1.676, 22.01], [7.359, 0.559, 22.303], [0.25, 5.555, 19.93], [9.125, 7.703, 18.402], [9.044, 2.671, 18.15], [2.106, 8.392, 23.386], [5.518, 8.063, 17.946], [5.573, 9.457, 19.712], [0.356, 5.811, 22.284], [7.362, 4.434, 23.765], [9.101, 9.651, 21.81], [9.072, 4.139, 19.629], [0.586, 6.895, 18.357], [0.358, 7.24, 23.812], [10.352, 1.394, 8.66], [3.667, 8.296, 13.782], [7.722, 9.632, 15.799], [7.454, 3.454, 12.2], [9.05, 0.158, 18.214], [8.917, 1.747, 13.449], [3.421, 4.357, 14.309], [0.15, 1.453, 16.228], [2.266, 8.035, 18.066], [0.854, 10.191, 12.004], [4.675, 2.803, 14.469], [3.846, 2.259, 11.684], [9.189, 0.312, 14.973], [3.51, 0.773, 13.074], [3.915, 8.252, 19.982], [3.768, 1.602, 18.18], [10.204, 4.073, 14.417], [7.005, 6.876, 13.944]]}, "structure_after_r2SCAN": {"cell_angstrom": [10.5, 10.5, 29.0], "elements": "O O Si O Si O O O O O Si Si O O O O O O O Si O O Si O O O O O Si O O O O Si O Si O Si O O Si O O O Si O O O Si O Si Si Si Si Si O O O O O O O O O Si Si Si Si O Si O Si O O O Hf O O O O O O O Hf Hf O O O O O Hf Hf O O O O O O Hf Hf O O Hf O Hf O O Hf Hf O Hf Hf O O Hf O Hf O O Hf O O O O O O Hf O Hf O O Hf O O O Hf O Hf Hf O O Hf Hf O O Hg O O O O Hg O O Dy O Hg Dy O O Dy Hg Dy", "tags": "111011001000011111000100110010101011101010011011010000000011000001111111212212121112222111212211112111111221122112221222212122221122111211222112111111111111111111", "positions_angstrom": [[4.373, 3.972, 10.676], [10.327, 4.61, 9.551], [1.168, 0.736, 9.139], [2.556, 7.418, 8.639], [1.163, 1.672, 14.817], [1.103, 2.888, 13.72], [2.048, 0.667, 7.812], [3.734, 3.728, 5.878], [1.232, 9.645, 9.744], [0.396, 8.59, 7.594], [4.088, 7.032, 8.288], [5.14, 9.681, 6.759], [4.251, 5.845, 7.201], [2.112, 6.076, 14.021], [0.742, 0.192, 14.226], [8.529, 5.371, 14.622], [0.215, 7.239, 9.836], [0.47, 5.801, 11.95], [7.866, 5.01, 7.489], [4.957, 4.532, 6.563], [5.914, 10.472, 7.961], [8.279, -0.009, 9.027], [1.022, 4.642, 8.452], [4.654, 8.32, 7.498], [7.03, 0.696, 11.816], [6.701, 9.054, 10.287], [7.579, 8.41, 7.79], [7.849, 2.363, 8.228], [8.827, 1.47, 9.163], [9.134, 9.117, 5.717], [1.65, 8.239, 12.525], [1.551, 3.405, 7.54], [7.027, 4.262, 9.842], [1.189, 8.236, 8.942], [9.18, 9.644, 11.64], [10.107, 5.9, 10.559], [7.356, 7.054, 15.99], [7.139, 3.821, 8.308], [3.047, 6.16, 11.61], [9.204, 5.132, 5.346], [1.769, 6.575, 12.511], [6.347, 9.361, 5.684], [3.873, 10.435, 6.086], [2.33, 4.985, 9.365], [8.763, 6.214, 16.019], [7.524, 7.031, 5.603], [6.254, 5.605, 12.195], [1.512, 1.404, 10.545], [2.306, 0.413, 6.228], [4.871, 0.371, 14.725], [7.704, 5.474, 5.941], [7.001, 9.549, 8.784], [0.225, 5.644, 5.734], [2.143, 3.384, 5.998], [7.676, 8.526, 6.164], [5.615, 3.677, 7.779], [6.231, 4.824, 5.534], [2.024, 1.841, 5.495], [4.651, 6.398, 9.648], [9.027, 1.922, 10.707], [0.423, 7.21, 5.278], [0.58, 5.734, 7.327], [1.295, 9.807, 5.562], [1.266, 4.502, 5.169], [0.193, 8.676, 6.002], [3.606, 5.32, 10.331], [7.309, 4.779, 11.34], [8.13, 1.879, 12.099], [8.606, 5.809, 11.114], [7.545, 9.609, 11.639], [2.713, 1.626, 15.359], [3.854, 1.439, 14.16], [8.854, 7.286, 21.606], [10.206, 6.903, 16.042], [7.104, 10.038, 23.38], [5.357, 8.749, 23.0], [3.681, 0.64, 19.684], [1.858, 4.766, 21.416], [7.019, 8.652, 19.516], [3.608, 2.356, 23.439], [5.538, 3.069, 17.707], [3.605, 3.428, 19.445], [4.934, 7.975, 14.817], [8.86, 3.507, 23.004], [0.106, 0.922, 21.906], [5.362, 4.757, 21.42], [0.11, 2.356, 23.433], [1.98, 5.888, 17.809], [0.024, 0.662, 19.759], [5.294, 5.89, 17.861], [8.855, 8.75, 22.999], [8.895, 9.694, 19.285], [3.601, 10.04, 23.374], [7.105, 7.598, 23.427], [7.116, 3.353, 19.67], [1.719, 0.581, 17.804], [3.601, 5.908, 19.809], [7.053, 8.666, 12.822], [7.106, 6.167, 21.9], [7.133, 1.949, 18.21], [5.56, 0.443, 17.571], [1.714, 3.181, 17.71], [3.608, 7.108, 18.216], [0.083, 3.379, 19.611], [1.905, 9.791, 19.283], [3.603, 7.6, 23.426], [3.606, 4.795, 23.372], [1.844, 4.479, 19.272], [0.128, 1.936, 18.112], [0.101, 10.041, 23.371], [3.604, 6.169, 21.9], [5.35, 4.441, 19.286], [7.092, 0.656, 19.755], [7.11, 2.354, 23.441], [3.606, 0.922, 21.912], [0.108, 4.796, 23.368], [7.042, 7.146, 18.133], [5.36, 10.008, 21.422], [1.856, 7.288, 21.602], [5.36, 3.504, 23.007], [1.859, 2.036, 21.618], [8.586, 5.562, 17.527], [5.356, 7.282, 21.61], [0.208, 8.672, 19.492], [1.853, 10.012, 21.416], [8.858, 4.761, 21.417], [1.859, 3.508, 23.002], [5.359, 2.033, 21.625], [5.662, 9.579, 15.967], [7.177, 5.894, 19.726], [8.856, 2.036, 21.62], [7.107, 0.919, 21.913], [0.026, 5.918, 19.599], [8.878, 8.124, 17.98], [8.812, 2.997, 17.817], [1.855, 8.752, 22.996], [5.3, 8.381, 17.625], [5.328, 9.796, 19.336], [0.105, 6.171, 21.894], [7.11, 4.794, 23.375], [8.85, 10.011, 21.42], [8.86, 4.462, 19.306], [0.317, 7.232, 17.998], [0.106, 7.6, 23.422], [10.307, 1.354, 8.542], [3.362, 8.501, 13.706], [7.44, 9.699, 15.499], [7.652, 3.431, 12.225], [8.862, 0.472, 17.634], [8.947, 1.514, 13.438], [3.318, 4.475, 14.038], [0.046, 1.918, 15.957], [1.997, 8.379, 17.69], [0.65, 10.338, 12.033], [4.534, 2.898, 13.966], [3.521, 2.317, 11.378], [9.194, 0.277, 15.262], [3.097, 0.845, 12.827], [3.664, 8.597, 19.587], [3.544, 1.944, 17.831], [10.012, 4.11, 14.075], [6.683, 6.912, 13.814]]}, "notes_on_the_results": {"known_limit": "Where our DFT code holds a lanthanide's 4f shell in the core, it uses pslibrary's PAW files with an added f projector. That projector was set by agreement with VASP, so a repeat in VASP isn't wholly independent. "}, "run_times": ["melt and quench of 2 cells with the learned potential PET-MAD, 64 runs (162 atoms): 2,277 to 5,205 s each on 4 vCPUs (AMD EPYC, Intel Xeon).", "r²SCAN relaxation in our DFT code, 122 runs (162 atoms): 187 to 1,549 s each on 16 vCPUs (AMD EPYC, Intel Xeon).", "HSE06 single point in our DFT code, 3 runs (162 atoms): 560 to 1,473 s each on 16 vCPUs (AMD EPYC, Intel Xeon)."]}